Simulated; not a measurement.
{"formula": "Y3ScO6", "space_group": "Ia-3", "property": "point defect", "of": {"defect": "Zr on Sc's site"}, "method": {"name": "HSE06 supercell at one k-point, with the atoms held where r²SCAN left them after a search in PBEsol, and corrected for its size", "program": "VASP 6.6.1, with our DFT code for the band gap and the permittivities, and pydefect 0.10.1 for the correction", "known_error": "Twenty donors' levels were 0.13 eV from measured ones on average, but the eight deeper than 0.1 eV were 0.3 off and the worst 1.2."}, "notes": ["Charges from +1 to −1 were calculated, in a supercell of 80 atoms whose images lie 10.4 Å apart. There, at one mean-value k-point, away from Γ, VASP relaxed eleven defect structures with PBEsol, and then, with r²SCAN, the best at each charge that the defect held. A relaxation stops, often at its first step in the second functional, once it is predicted to gain under 4 meV more in the first or 8 meV in the second, and that gain is counted. One that runs out of steps may have up to 50 meV left. The size correction (after Kumagai and Oba) uses a static permittivity of 14.5.", "VASP then ran HSE06 on four of the defect's structures and on the perfect cell, with the atoms held. Those are the states that were stable in r²SCAN or might become so, with any other spin that lay lowest in PBEsol but that neither of the two could hold, and the hybrid hasn't tested any other charge. The valence-band top is the perfect cell's highest level, moved by r²SCAN's step from its k-point to the true top, and the gap of 5.4 eV is HSE06's by our DFT code.", "Where Zr has a partly filled d or f shell, its levels are less sure, since its structures and spins come from semilocal functionals, and a hybrid too can misplace such a shell.", "Each charge's spin was chosen at a k-point that splits degenerate levels, and in PBEsol unless another came close there, so a higher one may be the true one. Only the nearest neighbours are listed, so longer bonds may be left out.", "The remaining notes are on the crystal's structure and ground state.", "The gap in r²SCAN is typically 20 to 30% too narrow, by our tests."], "caution": "Some of these results are doubtful; see the notes after them.", "structure": {"cell": {"a": 10.421}, "sites": [["Y", "24d", 0.2856, 0, 0.25], ["Sc", "8a", 0, 0, 0], ["O", "48e", 0.0921, 0.1357, 0.6277]], "relaxed_in": "r²SCAN", "starting_structure": "an ordered model of a disordered alloy, made by putting other elements into a structure from the Materials Project or the Crystallography Open Database and relaxing it with the learned potential PET-OMat"}, "values": {"host_band_gap_eV": 5.37, "stable_charges": null, "transition_levels": [{"charges": "+1/0", "above_valence_band_eV": null, "below_conduction_band_eV": null}, {"charges": "0/-1", "above_valence_band_eV": null, "below_conduction_band_eV": null}]}, "ground_state": {"method": "r²SCAN", "program": "our DFT code", "energy_above_hull_meV_per_atom": 29, "magnetic_order": "none"}, "notes_on_the_results": {"notes": ["As the Fermi level rises through the gap, the defect's charge seems to go from +1 to 0, then −1. (+1/0) isn't settled: at a charge of 0, the study in r²SCAN, with self-interaction taken out, traps its electron, and the hybrid binds it less than that study does, and by under 0.6 eV if at all, on a structure from that study. Whatever that state's energy, the charges +1 and −1 cross 5.04 eV above the valence-band top and 0.33 eV below the conduction-band bottom, so the donor level is at least that deep. (0/−1) isn't settled: at a charge of 0, the study in r²SCAN, with self-interaction taken out, traps its electron, and the hybrid binds it less than that study does, and by under 0.6 eV if at all, on a structure from that study. The charge of −1 may not be stable at all, since the state at a charge of 0 may lie lower.", "Counting from the valence-band top, the study from r²SCAN's energies, in the same gap, has (+1/0) at 4.51 eV. That study's energy at a charge of 0 isn't plain r²SCAN's, whose self-interaction tends to spread a carrier. The trapped electron's energy is taken from its orbital, as calculated in the same structure without that carrier.", "At a charge of +1, it has 6 O at 2.13 Å, where Sc had 6 O at 2.17 Å. At a charge of −1, it has 6 O at 2.03 to 2.17 Å, where Sc had 6 O at 2.17 Å.", "With self-interaction taken out, the study in r²SCAN traps an electron 0.86 eV from the conduction-band bottom, at a charge of 0. Methods can differ by half an eV or more on such a carrier, even on one structure.", "These further numbers aren't settled. A state at a charge of 0 isn't counted, since a carrier is bound less than in r²SCAN with its self-interaction taken out. If it is counted, then by HSE06's own states, at +1, 0 and −1, (+1/0) lies 0.44 eV below the conduction-band bottom, and (0/−1) lies 0.22 eV below the conduction-band bottom.", "No starting structure put a second electron into the first one's distortion, so a state with two may lie lower than any here, which would deepen its level or add one.", "HSE06 often makes so wide a gap too narrow, by a few tenths of an eV or, in the widest, by over 2 eV, so levels may lie further from one edge or both than is given, and one just inside the true gap may be missed.", "The remaining notes are on the crystal's structure and ground state.", "The crystal lies 29 meV per atom above another structure of this formula, one built by analogy with a form of Ho₃ScO₆, in space group R-3."]}, "run_times": {"this_property": ["Our DFT code, r²SCAN single point (40 atoms, 3×3×3 k-mesh): 14 s on 4 vCPUs (Intel Xeon).", "Our DFT code, HSE06 single point with band energies (40 atoms, 2×2×2 k-mesh, bands at 1 k-point): 62 s on 16 vCPUs (AMD EPYC).", "Our DFT code, r²SCAN single point with band energies (40 atoms, 32 k-points, bands at 4 k-points): 19 s on 4 vCPUs (Intel Xeon).", "Our DFT code, r²SCAN DFPT Γ-point phonons, permittivity and Born charges with their ground state (40 atoms, 3×3×3 k-mesh, further k-points of its own for the field's response): 97 s on 16 vCPUs (AMD EPYC).", "pydefect, finite-size charge corrections, 20 runs: 2 to 4 s each on 4 vCPUs, summing to 46 s.", "Its runs, timed or not, include those on the perfect crystal, and the semilocal search for the defect's structures."]}}